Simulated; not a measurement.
{"formula": "LaMg4Pd2", "space_group": "Cmmm", "property": "optical response and colour of a metal", "method": {"name": "r²SCAN", "program": "dft", "known_error": "In our tests on 21 metals, its reflectance near 633 nm missed the measured one by 4 percentage points in the median, but by 19 to 28 in copper, TiN and AuAl₂, and in an earlier test by 38 in VN."}, "notes": ["The spectrum is that of independent particles, without local fields or spin–orbit coupling. The free electrons' damping isn't calculated, but taken as 0.1 eV. The transitions between bands are smeared by 0.1 eV, and their lifetimes, which would smooth peaks and dips, are left out.", "A reflectance is a flat surface's at normal incidence, and the colour is that of its mirror reflection in daylight. They and ε are means over polarisations. The film is free-standing and has that mean ε, and the sunlight is AM1.5G. The sphere is far smaller than the wavelength, and a value for a range is a mean over photon energy. The dip is the lowest clear local minimum from 390 to 750 nm, and its place is only rough.", "r²SCAN misplaces the f levels of La, so the transitions from or to them are unreliable.", "The lowest plasmon is taken as the first energy at which ε₁ rises through zero with an ε₂ under 2, or under 5 if that zero is sharp. The strongest peak of energy loss can lie far higher. Over 8 eV ε₁ often grazes zero, so the plasmon can be many eV wide, and another zero could have counted. Its energy hasn't been tested against measurement."], "structure": {"cell": {"a": 4.294, "b": 16.725, "c": 4.26}, "sites": [["La", "2a", 0, 0, 0], ["Mg", "4i", 0, 0.3222, 0], ["Mg", "4j", 0, 0.1778, 0.5], ["Pd", "4j", 0, 0.4192, 0.5]], "relaxed_in": "r²SCAN", "starting_structure": "a calculated one from the Alexandria database"}, "values": {"unscreened_plasma_energy_of_free_electrons_eV": 5.23, "least_unscreened_plasma_energy_over_polarisations_eV": 4.45, "polarisation_of_plasmon_and_onset": "along a", "lowest_plasmon_eV": 9.8, "interband_onset_eV": null, "reflectance_percent": {"450 nm": 52, "550 nm": 69, "633 nm": 74, "650 nm": 75}, "permittivity_at_633_nm": {"ε1": -13, "ε2": 11}, "dip_in_reflectance": {"wavelength_nm": 400, "reflectance_percent": 51}, "interband_ε2": {"0.5 eV": 120, "0.75 eV": 70, "1 eV": 33, "1.25 eV": 19, "1.5 eV": 17, "2 eV": 9.8, "3 eV": 8.3, "5 eV": 3.5}, "plasmonic_quality_−ε1/ε2_at_633_nm": 1.3, "colour_CIELAB": {"L*": 86, "a*": 1, "b*": 14, "C*": 14}, "sunlight_absorbed_by_an_opaque_piece_percent": 27, "daylight_through_a_10_nm_film_percent": 40, "width_of_hyperbolic_range_eV": 0.0, "absorption_of_a_small_sphere_in_water_um2_per_um3": {"400 to 700 nm": 26, "700 to 1350 nm": 3.4}, "mean_interband_ε2_from_800_to_2500_nm": 46}, "ground_state": {"method": "r²SCAN", "program": "dft", "energy_above_hull_meV_per_atom": 72, "magnetic_order": "none"}, "notes_on_the_results": {"notes": ["The free electrons' plasma energy is 5.23 eV (5.6 along a, 4.4 along b and 5.5 along c). The plasmon is given for light polarised along a, where the crystal conducts best. With the transitions between bands, the lowest plasmon lies at 9.80 eV, where that polarisation's ε₁ rises through zero and ε₂, with the free electrons' part, is 0.93.", "Up to 8 eV, the mean ε₂ of the transitions between bands has a local peak of 8.7 at 3.2 eV. For light polarised along a, the ε₂ of the transitions between bands is already over 1 at 0.3 eV, the lowest energy that is looked at, so no onset is given. A clear window, in which it stays under 1 just above the plasmon, is looked for only where the plasmon lies under 5 eV.", "At 633 nm, depending on the polarisation, it reflects 74% along a, 72% along b and 76% along c, a contrast of 4 points.", "The absorption of a small sphere of it in water has no strong, clear peak between 0.5 and 5 eV, but rises to 149 μm² per μm³ by 5 eV. The sphere's plasmon needs ε₁ near −3.5 and a small ε₂.", "The remaining notes are on the crystal's structure and ground state.", "Another structure of this formula, one from Alexandria in space group P4_2/mnm, lies 64 meV per atom below the crystal."]}, "run_times": {"this_property": ["r²SCAN single point with independent-particle optics (7 atoms, 384 k-points, 192-point k-mesh for the optics, 113 bands, k·p interpolation between the k-points): 84 s on 4 vCPUs (Intel Xeon)."]}}